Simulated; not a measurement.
{"formula": "FrMn2P6O18", "space_group": "C2/m", "property": "magnetic ground state among collinear orders", "method": {"name": "r²SCAN+U (U = 1.7 eV on Mn)", "program": "dft", "known_error": "On oxides and halides with a U in our tests, it told rightly whether a magnet has a net moment or is an antiferromagnet in 158 of 184, missed measured ordered moments by 0.3 μB on average, and gave an order to 10 of 11 that really have none."}, "notes": ["The moments are spins alone, and a site's is that within a sphere whose radius is about 0.4 of its atom's shortest bond.", "The values with spin–orbit coupling rest on a further run, with no atom moved and the spins started along c. All the others leave it out.", "Nearly all the compounds of Fr from which the hull is built are copies of like elements' compounds, so a missing competing phase is likelier than usual."], "caution": "Some of these results are doubtful; see the notes after them.", "values": {"magnetic_order": "antiferromagnetic", "kind_of_order_is_decided_in_this_method": false, "net_moment_μB_per_formula_unit": 0.0, "site_moments_μB": {"Mn": [3.85, -3.85]}, "with_spin_orbit": {"sizes_of_spin_moments_μB": {"Mn": 3.85}}, "without_it_on_the_same_k_points": {"sizes_of_spin_moments_μB": {"Mn": 3.85}}, "list_of_orders": [{"order": "the ground state's order (spins opposed in all of the Mn–Mn pairs at 5.20 Å, none at 6.41 Å and all at 6.46 Å)", "energy_meV_per_magnetic_atom": -1.6}, {"order": "spins opposed in all of the Mn–Mn pairs at 5.20 Å, none at 6.41 Å and none at 6.46 Å", "energy_meV_per_magnetic_atom": -1.3}, {"order": "parallel spins", "energy_meV_per_magnetic_atom": 0}, {"order": "spins opposed in none of the Mn–Mn pairs at 5.20 Å, none at 6.41 Å and all at 6.46 Å", "energy_meV_per_magnetic_atom": 0.3}]}, "structure": {"cell": {"a": 12.827, "b": 12.914, "c": 5.195, "beta": 112.12}, "sites": [["Fr", "2a", 0, 0, 0], ["Mn", "4f", 0.25, 0.25, 0.5], ["P", "4h", 0, 0.2566, 0.5], ["P", "8j", 0.1667, 0.3836, 0.9401], ["O", "4i", 0.3688, 0, 0.146], ["O", "8j", 0.0487, 0.3311, 0.7599], ["O", "8j", 0.0929, 0.1957, 0.4644], ["O", "8j", 0.1845, 0.3695, 0.2389], ["O", "8j", 0.2431, 0.1489, 0.1578]], "relaxed_in": "r²SCAN+U (U = 1.7 eV on Mn)", "starting_structure": "a guess, made by putting other elements into another crystal's structure, with its cell estimated from like compounds, by learned potentials and a fit to DFT's volumes"}, "ground_state": {"method": "r²SCAN+U", "program": "dft", "energy_above_hull_meV_per_atom": 2}, "notes_on_the_results": {"notes": ["By their coarse meshes of k-points, the list's energies can be several meV off.", "The magnetic order is undecided, since the lowest states are too close to rank with confidence. One of them has a net moment of 9.0 μB per formula unit, and the values are for another. Spins are opposed in all of the Mn–Mn pairs at 5.20 Å and in none at 6.41 Å.", "This is the lowest state found from 11 collinear starts. The list's distances and energies, per Mn, are from rougher runs with fewer k-points, on the structure relaxed from parallel spins. With the full k-points, and relaxed only where that promised a gain, this state lies 0.9 meV per Mn below parallel spins. Relaxing this order promised next to no gain, so its structure is the one to which the parallel start relaxed. The list leaves out further states, from +13.8 up.", "The electrons with a U may settle in several states, and this is the lowest that a search found in this cell.", "The ground state's Fermi level lies about 0.2 eV above a gap of about 0.6 eV, with 2 electrons between them for every 54 atoms, and about 0.2 eV below a gap of about 3.7 eV, with 2 holes between them for every 54 atoms. A functional without exact exchange, or a high symmetry, can spread out a carrier that the real crystal traps.", "The crystal comes out as a metal with its U, which suits insulators: a U favours moments, and an order of charges or orbitals that would open a gap can be missed."]}}